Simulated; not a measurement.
{"formula": "Ba6Mg23", "space_group": "Fm-3m", "property": "Bader charges", "method": {"name": "r²SCAN, with Bader's analysis of the density", "program": "our DFT code", "known_error": "In our tests on over 100 crystals, our DFT code's and VASP's mean charges of an element differed by 0.01 e in the median, and by about 0.3 e at most, in perchlorates, where our DFT code's match a calculation with all the electrons."}, "notes": ["Sites are numbered by element in the order of the structure's list, and are given only where an element's atoms differ by 0.05 e or more.", "A Bader charge is not an oxidation state: in a salt it's usually smaller, and in an alloy it also counts how the atoms share the space.", "Our own script averages the atoms' charges, and gives any maximum of the density on a bond between two like atoms of a non-metal or metalloid to those atoms.", "Electrons between the atoms, as in an electride, count as an atom's unless the density has a maximum there."], "caution": "The crystal's structure or ground state is in some doubt; see the notes after the results.", "values": {"mean_charges_e": {"Ba": 0.95, "Mg": -0.14}, "charges_of_unlike_sites_e": {"Mg1": 0.25, "Mg2": -0.38, "Mg3": -0.08, "Mg4": -0.08}, "mean_basin_volumes_Å3": {"Ba": 35.5, "Mg": 27.8}, "electrons_outside_the_atoms_per_formula_unit": 2.41}, "structure": {"cell": {"a": 15.213}, "sites": [["Ba", "24e", 0.2888, 0, 0], ["Mg", "4a", 0, 0, 0], ["Mg", "24d", 0, 0.25, 0.25], ["Mg", "32f", 0.1234, 0.1234, 0.1234], ["Mg", "32f", 0.3223, 0.3223, 0.3223]], "relaxed_in": "r²SCAN", "starting_structure": "a calculated one from the Materials Project"}, "ground_state": {"method": "r²SCAN", "program": "our DFT code", "energy_above_hull_meV_per_atom": 0, "magnetic_order": "ferromagnetic"}, "notes_on_the_results": {"notes": ["The density has maxima away from the nuclei, whose 2.41 electrons per formula unit belong to no atom.", "The basins leave out 3% of the cell, where the density is under 0.001 electrons per bohr³ or belongs to no atom.", "The remaining notes are on the crystal's structure and ground state.", "DFT often gives a metal weak moments that the real one lacks, so this one's may not be real."]}, "run_times": {"this_property": ["Our DFT code, r²SCAN single point with Bader charges (29 atoms, 5×5×5 k-mesh, spin-polarised): 64 s on 16 vCPUs (AMD EPYC)."]}}